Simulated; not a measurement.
{"formula": "BaYCuTeSe2", "space_group": "Cmcm", "property": "lattice thermal conductivity", "of": {"temperature_K": 300}, "method": {"name": "harmonic phonons by finite displacements in r²SCAN+rVV10", "program": "Our DFT code for the forces and phonopy 4.13 for the interpolation, with our own scripts for the force constants and sums", "known_error": "In our tests of r²SCAN, 11 of 136 crystals with a measured structure had an imaginary mode, and in 7 crystals whose lowest mode was at 20i to 73i cm⁻¹, VASP's lay within 9 cm⁻¹ of it."}, "notes": ["Wavevectors q are in the reciprocal axes of the conventional cell. After ≡ comes the shortest equivalent one.", "The values leave out spin–orbit coupling.", "The remaining notes are on the crystal's structure and ground state.", "r²SCAN+rVV10 puts Cu's and Ag's filled d levels too high, so such a compound's gap is typically 0.6 to 1.1 eV too narrow, and can close."], "values": {"conductivity_W_per_m_K": null}, "structure": {"cell": {"a": 4.211, "b": 14.361, "c": 11.127}, "sites": [["Ba", "4c", 0, 0.2317, 0.25], ["Y", "4a", 0, 0, 0], ["Cu", "4c", 0, 0.5294, 0.25], ["Te", "4c", 0, 0.9194, 0.25], ["Se", "8f", 0, 0.3729, 0.5679]], "relaxed_in": "r²SCAN+rVV10", "starting_structure": "a calculated one from the Open Quantum Materials Database"}, "ground_state": {"method": "r²SCAN+rVV10", "program": "our DFT code", "energy_above_hull_meV_per_atom": 33, "magnetic_order": "none"}, "notes_on_the_results": {"notes": ["No conductivity was calculated, since the Boltzmann equation needs every phonon to be real.", "There are imaginary modes at 2 of the 6 wavevectors that were calculated. The lowest calculated mode is 25i cm⁻¹ at the zone-boundary point q = (1, 0, 0) ≡ (0, 1, 0). It has 32% of its kinetic energy on Ba, 27% on Se, 18% on Te and 16% on Y, and moves the atoms mostly along c. Ba moves furthest. So the crystal would probably distort at 0 K, unless zero-point motion prevents it. Heat can make such a structure stable, which harmonic phonons can't show."]}, "run_times": {"this_property": ["Our DFT code, r²SCAN+rVV10 single point (12 atoms, 96 k-points): 21 s on 4 vCPUs (AMD EPYC).", "Our DFT code, r²SCAN+rVV10 single point, 55 runs: from 12 s (12 atoms, 96 k-points) to 59 s (24 atoms, 48 k-points) on 16 vCPUs (AMD EPYC), summing to 27 min.", "Our DFT code, r²SCAN DFPT permittivity and Born charges with their ground state (12 atoms, 80 k-points, 240-point k-mesh for the density and further k-points of its own for the field's response): 1.8 min on 16 vCPUs (AMD EPYC).", "phonopy, phonon spectrum and thermal properties from given force constants (12 atoms): 3 s on 4 vCPUs (AMD EPYC).", "phonopy, phonon density of states from given force constants (12 atoms): 2 s on 4 vCPUs (AMD EPYC).", "Together these used 7.7 vCPU-hours."]}}